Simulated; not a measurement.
{"fragment": "CH3N(CH3)CH2CH2NCH3", "formula": "C5H13N2", "face": "Ni₂Al₃(10-11)", "about": "Part of a network of reactions for the thermal atomic layer deposition of Ni2Al3 on itself. The slab was cut from the crystal at rev-vdW-DF2's lattice (a = 4.023, c = 4.895 Å), and is 8.5 Å thick, with its lowest 56% of atoms held and Al outermost. In rev-vdW-DF2 it had the lowest surface energy of 27 endings of 9 low-index faces that aren't polar, each in its smallest cell, at chemical potentials midway between those of the film's equilibria with its two neighbouring solids. In rev-vdW-DF2's tests of this slab with Cl, CO and an adatom, a finer k-mesh than the energies' moved an energy of adsorption by up to 0.01 eV (0.9%), a wider cell (where the site was the same) by 0.01 eV (0.9%), and more held layers by 0.04 eV (2.9%), where the percentages are of those energies' mean size.", "method": "Plane-wave PAW DFT. rev-vdW-DF2 made the structures and vibrations, from starts that learned potentials proposed, and r²SCAN+rVV10, optB88-vdW and RPBE are single points on those structures. optB88-vdW is close kin to rev-vdW-DF2, so their agreement shows little, and RPBE has no dispersion, so it binds large fragments too weakly. A star marks what is adsorbed. Each fragment is alone in its cell on a clean face, where a film that grows is crowded and rough. Energies are electronic, with no zero-point energy unless they say so. The slab is Al60Ni30, with its lowest 50 atoms held, in a cell of 1.21 nm² by 25 Å, with a dipole correction. Its k-mesh is 2×2 shifted for structures and 3×3 for energies, which are extrapolated from a Gaussian smearing of 0.2 eV. Each energy had a search for lower electronic states. rev-vdW-DF2's also tested for a magnet, and the other methods have spin only where it found one. Free molecules and solids were relaxed in rev-vdW-DF2 too, in cells and meshes of their own, and each method has one cutoff for them and the slab. Atoms count as bonded within 1.22 times the sum of their covalent radii plus 0.1 Å, and hollows of different stacking aren't told apart. Wavenumbers are with the slab held still, so by the reduced mass the stretch of a bond to one of its atoms is too low, by up to about half where that atom is much the lighter.", "search": "The learned potential PET-MAD relaxed 112 starts, which were made by docking it at random sites. It then tried 96 changes to the lowest. Another learned potential relaxed 144 more starts. DFT relaxed 5 of the proposed structures.", "known_errors": ["Against 9 binding energies of H, O and small molecules on Ru, Rh and Ir, derived from measurements, the mean absolute error was 0.33 eV (29% of the mean size) in rev-vdW-DF2, 0.49 (43%) in r²SCAN+rVV10, 0.33 (29%) in optB88-vdW and 0.29 (25%) in RPBE. In rev-vdW-DF2, all of them were too strong. RPBE's error is mostly that of NH₃ and two alkanes, which it binds too weakly or not at all. In rev-vdW-DF2, 7 differences between them of over 0.2 eV (0.61 on average) were 25% off, and 100% had the right sign. So rev-vdW-DF2 missed our pass mark (0.2 eV and 25%, with differences under 50% off and 85% right in sign). Trends between faces are barely tested. No measured case had a halogen, a precursor or a large ligand, or was on Mo or a compound.", "A random 75 early fragments were searched again, about three times as hard and from another seed. In rev-vdW-DF2 that found a state over 0.1 eV lower (3% of a mean formation energy) in 6 of them, by at most 0.8 eV. The larger ones among them had had about 50 to 65 starts on PET-MAD, where later ones have 112."], "first_starts_that_became_something_else_on_PET-MAD": {"CH3N(CH3)CH2CH2NCH2* + H*": 2, "CH3N(CH3)CH2CHNCH3* + H*": 1}, "formation_energy_eV": {"reaction": "5 CH4(g) + 2 NH3(g) → CH3N(CH3)CH2CH2NCH3* + 6.5 H2(g)", "rev-vdW-DF2": 2.74, "r²SCAN+rVV10": 3.27, "optB88-vdW": 2.62, "RPBE": 5.23, "range": "2.61 eV, 75% of their mean size (0.65 eV without RPBE)", "signs": "agree"}, "in_rev-vdW-DF2": {"bonded": "N to 2 Al; N to 1 Al", "bonds_to_the_slab_Å": {"N5–Al(s)": [2.06, 2.1], "N12–Al(s)": [2.29]}, "own_bonds_Å": {"C1–N5": 1.48, "N5–C6": 1.48, "C6–C9": 1.53, "C9–N12": 1.49, "N12–C13": 1.48, "N12–C17": 1.48}, "bader_charge_e": -1.03, "bader_charges_e": {"C1": 0.29, "N5": -1.43, "C6": 0.3, "C9": 0.28, "N12": -1.07, "C13": 0.28, "C17": 0.28}, "work_function_eV": {"clean": 3.87, "with_it": 2.81}, "largest_move_of_a_slab_atom_Å": 0.4, "wavenumbers_cm-1": "77 100 114 135 148 209 216 250 251 272 283 301 326 395 448 456 513 566 778 850 888 970 996 1010 1024 1057 1072 1104 1125 1136 1161 1213 1267 1271 1317 1355 1381 1387 1406 1410 1421 1424 1430 1434 1435 1439 1448 2859 2880 2886 2894 2904 2929 2935 2941 2957 2963 2986 2999 3029", "poses_and_their_eV_above_it_on_the_structures_mesh": [["N to 2 Al; N to 1 Al", 0.0], ["N to 2 Al; N to 1 Al", 0.27], ["N to 1 Al (×2)", 0.28], ["N to 2 Al; N to 1 Al", 0.31], ["N to 1 Al (×2)", 0.38]], "structure_Å": "C1 0.00 0.00 2.66; H2 0.23 -0.85 3.33; H3 -0.89 -0.29 2.07; H4 -0.26 0.88 3.28; N5 1.14 0.31 1.77; C6 2.29 0.63 2.64; H7 1.94 1.19 3.52; H8 2.97 1.31 2.10; C9 3.08 -0.61 3.07; H10 3.22 -0.66 4.16; H11 2.54 -1.52 2.76; N12 4.44 -0.66 2.44; C13 5.03 -1.98 2.74; H14 4.39 -2.78 2.34; H15 6.03 -2.05 2.29; H16 5.11 -2.12 3.84; C17 5.29 0.37 3.07; H18 6.31 0.30 2.66; H19 4.92 1.38 2.85; H20 5.32 0.21 4.16; Al(s) 1.45 -1.06 0.20; Al(s) 0.87 1.60 0.19; Al(s) 4.37 -0.33 0.17"}, "run_times": ["a search for a fragment's poses with the learned potential PET-MAD (110 atoms): 1,325 s on 16 vCPUs (Intel Xeon).", "relaxations with a learned potential, and not DFT (110 atoms): 47 s on one shared H100.", "rev-vdW-DF2 relaxation of a slab, 6 runs (90 to 110 atoms): 31 to 246 s each on 16 vCPUs (AMD EPYC, Intel Xeon).", "rev-vdW-DF2 single point on a slab, with a search for lower electronic states, 3 runs (90 to 110 atoms): 43 to 650 s each on 16 vCPUs (AMD EPYC, Intel Xeon).", "r²SCAN+rVV10 single point on a slab, with a search for lower electronic states, 2 runs (90 to 110 atoms): 135 to 143 s each on 16 vCPUs (AMD EPYC).", "optB88-vdW single point on a slab, with a search for lower electronic states, 2 runs (90 to 110 atoms): 32 to 55 s each on 16 vCPUs (AMD EPYC).", "RPBE single point on a slab, with a search for lower electronic states, 2 runs (90 to 110 atoms): 42 to 43 s each on 16 vCPUs (AMD EPYC, Intel Xeon).", "rev-vdW-DF2 force constants of an adsorbate by finite differences in the DFT code, 4 runs (110 atoms): 393 to 1,629 s each on 16 vCPUs (AMD EPYC, Intel Xeon)."]}